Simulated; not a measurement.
{"formula": "VAu4", "space_group": "I4/m", "property": "Raman spectrum", "method": {"name": "harmonic modes at Γ, from force constants by displacements in r²SCAN", "program": "The DFT code, with our own scripts for the modes and their symmetries", "known_error": "In our tests on 8 metals, half of 23 measured Raman lines were met within 2.1%, but three were 13 to 15% off."}, "notes": ["The lines' areas aren't calculated.", "The magnetic order has less symmetry than the atoms, and the modes are averaged over its domains, so any splitting that it causes is left out.", "Scattering by magnons is left out.", "The k-points can move a metal's low modes far: in our tests a denser mesh raised one by half in one metal, and made a large imaginary one real in another.", "The values leave out spin–orbit coupling.", "The remaining notes are on the crystal's structure and ground state.", "r²SCAN can give a metal moments that are too large, or that the real one lacks, and can choose the wrong order."], "caution": "Some of these results are doubtful; see the notes after them.", "values": {"lines_allowed_by_symmetry": 5, "strongest_line_cm-1": null, "strongest_line_percent_of_area": null, "strongest_line_efficiency_1e-9_per_cm_per_sr": null, "total_efficiency_1e-9_per_cm_per_sr": null, "lines": [{"frequency_cm-1": 67, "symmetry": "Bg", "kinetic_energy_and_motion": "Au 100%"}, {"frequency_cm-1": 88, "symmetry": "Ag", "kinetic_energy_and_motion": "Au 100%"}, {"frequency_cm-1": 110, "symmetry": "Eg", "kinetic_energy_and_motion": "Au 100%"}, {"frequency_cm-1": 125, "symmetry": "Ag", "kinetic_energy_and_motion": "Au 100%"}, {"frequency_cm-1": 142, "symmetry": "Bg", "kinetic_energy_and_motion": "Au 100%"}], "optical_modes_by_where_symmetry_allows_them": {"Raman": "2Ag + 2Bg + Eg", "infrared": "Au + 2Eu", "neither Raman nor infrared": "Bu"}}, "structure": {"cell": {"a": 6.523, "c": 3.997}, "sites": [["V", "2a", 0, 0, 0], ["Au", "8h", 0.2052, 0.3968, 0]], "relaxed_in": "r²SCAN", "starting_structure": "a calculated one from the Materials Project"}, "ground_state": {"method": "r²SCAN", "program": "dft", "energy_above_hull_meV_per_atom": 17, "magnetic_order": "antiferromagnetic"}, "notes_on_the_results": {"notes": ["In r²SCAN the crystal has no gap, so any laser would be in resonance.", "A separate calculation of its harmonic spectrum, by frozen waves, found no imaginary mode at its own wavevectors.", "The remaining notes are on the crystal's structure and ground state.", "In its magnetic order, a distortion strains the crystal by up to 0.4% and shifts atoms by up to 0.02 Å, which is averaged out in the structure that is given."]}, "run_times": {"this_property": ["r²SCAN finite-difference Γ-point phonons with their ground state (10 atoms, 588 k-points, spin-polarised): 30 min on 16 vCPUs (AMD EPYC)."]}}